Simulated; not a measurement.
{"formula": "Ba2Zn2O2TeSe", "space_group": "P3m1", "property": "Seebeck coefficient against doping and temperature", "of": {"carriers": "electrons"}, "method": {"name": "Boltzmann equation at a constant relaxation time, on r²SCAN's bands with spin–orbit coupling", "program": "The DFT code and BoltzTraP2 26.3.1", "known_error": "In our only tests with gaps over 1 eV in r²SCAN, on three oxides and TiCoSb, whose gaps reach 2.2 eV, it fell short of all 14 measured coefficients, typically by a third. Our checks add no k-points between the lines that a note describes, so a value can occasionally be off by several times what they show, above all where many bands cross near an edge, as in a supercell."}, "notes": ["Each mass is that of one parabolic band with as many electrons and the same conductivity or Seebeck coefficient.", "While one sign of carrier conducts, the coefficient depends on how the relaxation time changes with energy, and not on its length. The second set of values has scattering in proportion to the density of states, which in doped crystals missed measurements by more, nearly always falling short, and sometimes had the wrong sign.", "The highest power factor is sought among the dopings of 10¹⁷ to 10²¹ per cm³ that give the coefficient the carriers' own sign, and leave the Fermi level within 0.5 eV of the gap.", "Doping only moves the Fermi level in the static crystal's bands, which is crude at 10²¹ per cm³. Phonon drag and polarons are left out, and whether the crystal can be so doped or so heated isn't calculated.", "The remaining notes are on the crystal's structure and ground state.", "The gap of an oxide of Zn, Cd, In or tetravalent Sn in r²SCAN is often half the real one.", "With spin–orbit coupling a gap in r²SCAN is usually too narrow, so it needn't be nearer the real one than the gap without."], "caution": "Some of these results are doubtful; see the notes after them.", "structure": {"cell": {"a": 4.248, "c": 12.517}, "sites": [["Ba", "1a", 0, 0, 0], ["Ba", "1b", "1/3", "2/3", 0.4819], ["Zn", "1c", "2/3", "1/3", 0.2711], ["Zn", "1c", "2/3", "1/3", 0.7892], ["O", "1c", "2/3", "1/3", 0.4217], ["O", "1c", "2/3", "1/3", 0.9403], ["Te", "1a", 0, 0, 0.7044], ["Se", "1b", "1/3", "2/3", 0.2038]], "relaxed_in": "r²SCAN", "starting_structure": "a calculated one from the Open Quantum Materials Database"}, "values": {"net_doping_per_cm3": [1e+18, 1e+19, 1e+20, 1e+21], "seebeck_coefficient_microvolt_per_K": {"300 K": [-354, -173, -44, null], "600 K": [-446, -252, -82, null], "900 K": [-492, -295, -111, null]}, "seebeck_coefficient_with_scattering_by_density_of_states_microvolt_per_K": {"300 K": [-297, -122, -37, null], "600 K": [-397, -209, -68, null], "900 K": [-454, -260, -93, null]}, "seebeck_coefficient_by_axis_microvolt_per_K": {"a": {"300 K": [-357, -176, -44, null], "600 K": [-449, -255, -83, null], "900 K": [-494, -298, -112, null]}, "c": {"300 K": [-318, -129, -2, null], "600 K": [-384, -188, -19, null], "900 K": [-421, -224, -42, null]}}, "conductivity_over_relaxation_time_1e18_per_ohm_m_s": {"300 K": [0.11, 1.1, 9.1, null], "600 K": [0.1, 0.99, 8.9, null], "900 K": [0.095, 0.94, 8.6, null]}, "conductivity_over_relaxation_time_by_axis_1e18_per_ohm_m_s": {"a": {"300 K": [0.15, 1.5, 13, null], "600 K": [0.14, 1.4, 13, null], "900 K": [0.14, 1.4, 13, null]}, "c": {"300 K": [0.022, 0.19, 0.51, null], "600 K": [0.014, 0.12, 0.48, null], "900 K": [0.0097, 0.089, 0.43, null]}}, "undoped_seebeck_coefficient_microvolt_per_K": {"600 K": -269, "900 K": -235}, "undoped_seebeck_coefficient_with_scattering_by_density_of_states_microvolt_per_K": {"600 K": -626, "900 K": -456}, "undoped_seebeck_coefficient_by_axis_microvolt_per_K": {"a": {"600 K": -243, "900 K": -223}, "c": {"600 K": -1122, "900 K": -770}}, "undoped_conductivity_over_relaxation_time_1e18_per_ohm_m_s": {"600 K": 3.1e-05, "900 K": 0.0025}, "undoped_conductivity_over_relaxation_time_by_axis_1e18_per_ohm_m_s": {"a": {"600 K": 4.4e-05, "900 K": 0.0037}, "c": {"600 K": 2.7e-06, "900 K": 0.00017}}, "undoped_carriers_of_each_sign_per_cm3": {"600 K": 190000000000000.0, "900 K": 1.7e+16}, "fermi_level_above_the_conduction_band_bottom_eV": {"300 K": [-0.04, 0.04, 0.21, null], "600 K": [-0.14, -0.01, 0.2, null], "900 K": [-0.26, -0.07, 0.19, null]}, "conductivity_mass_in_electron_masses": {"300 K": [0.26, 0.27, 0.31, null], "600 K": [0.28, 0.28, 0.32, null], "900 K": [0.3, 0.3, 0.33, null]}, "seebeck_mass_in_electron_masses": {"300 K": [0.34, 0.35, 0.32, null], "600 K": [0.35, 0.35, 0.31, null], "900 K": [0.33, 0.33, 0.29, null]}, "highest_power_factor_over_relaxation_time_1e10_W_per_m_K2_s": {"300 K": 3.4, "600 K": 8.0, "900 K": 12}, "doping_at_that_power_factor_per_cm3": {"300 K": 2e+19, "600 K": 3e+19, "900 K": 5e+19}, "seebeck_coefficient_at_that_power_factor_microvolt_per_K": {"300 K": -124, "600 K": -156, "900 K": -164}, "gap_of_these_bands_eV": 1.22}, "ground_state": {"method": "r²SCAN", "program": "dft", "energy_above_hull_meV_per_atom": 43, "magnetic_order": "none"}, "notes_on_the_results": {"notes": ["The bands have a gap of 1.22 eV, against a gap of 1.48 eV without spin–orbit coupling.", "The sums count the calculated bands' states within 1.2 eV of the band edges, with BoltzTraP2's limit on the Fermi function's argument (fd._FD_XMAX) set to 60. For the second set, our script finds the mean squared velocity at each energy in bins of 0.005 meV, on up to eight randomly shifted k-meshes.", "BoltzTraP2 interpolated the bands from 425 k-points that symmetry leaves distinct, and misses further points near the edges by about 1 meV. The crystal's lattice planes lie up to 12.5 Å apart, so each k-point near a band edge was put on a line of 16 across the zone, at right angles to those planes. As a check, the sums were repeated with lines of half as many, and with a Fourier series that is smoother from one line to the next, each time with other random shifts. That changes the given tables of Seebeck coefficients and conductivities by 1% or less, with a coefficient's size taken as at least 86 μV/K and at most 500.", "The undoped values hang on the gap, and the coefficient above all on the assumption that electrons and holes have the same relaxation time. At 600 and 900 K they hold only for a perfect crystal, since a real one's defects can outnumber so few carriers. At 300 K so few carriers cross the gap that they aren't given.", "A null Seebeck coefficient at one doping is where the Fermi level would lie over 0.5 eV beyond the gap, which wasn't calculated.", "The values without an axis are for grains of all orientations side by side. It can conduct under 5% as well along c as it does at best, so the coefficient there is of little use, and a few carriers of the other sign can set it."]}, "run_times": {"this_property": ["r²SCAN+SOC single point with band energies, 3 runs (8 atoms, 54 k-points): from 11 s (bands at 38 k-points) to 16 s (bands at 27 k-points) on 16 vCPUs, summing to 40 s.", "r²SCAN+SOC single point with band energies (8 atoms, 54 k-points, bands at 12 k-points): 41 s on 4 vCPUs (Intel Xeon).", "r²SCAN+SOC single point with band energies, 2 runs (8 atoms, 54 k-points, bands at 171 k-points): 3.3 to 3.4 min each on 4 vCPUs (Intel Xeon).", "BoltzTraP2, band interpolation and Boltzmann transport, 3 runs (8 atoms, 8 bands): from 40 s to 51 s (both of those: 425 irreducible k-points) on 4 vCPUs (Intel Xeon), summing to 2.3 min.", "Together these used 50 vCPU-minutes."]}}